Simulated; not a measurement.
{"formula": "Cs2TcBrCl5", "space_group": "I4mm", "property": "altermagnetism and spin splitting", "method": {"name": "r²SCAN+rVV10", "program": "dft", "known_error": "Its classing of a given order agreed with a second analysis for all 137 antiferromagnets in our tests, so it is as sure as the calculated order and structure."}, "notes": ["In the calculated order, spins are opposed in all of the Tc–Tc pairs at 7.22 Å and in none at 7.30 Å. The real crystal's pattern can be another.", "The remaining notes are on the crystal's structure and ground state.", "Without a U, the gap in r²SCAN+rVV10 of a compound with moments on an open d shell can be several times too narrow.", "r²SCAN+rVV10 can choose the wrong magnetic order, or give one to a crystal that really has none."], "values": {"is_altermagnet": false, "largest_spin_moment_within_a_sphere_μB": 2.07}, "structure": {"cell": {"a": 7.302, "c": 10.1}, "sites": [["Cs", "4b", 0, 0.5, 0], ["Tc", "2a", 0, 0, 0.2505], ["Br", "2a", 0, 0, 0.0011], ["Cl", "2a", 0, 0, 0.4852], ["Cl", "8c", 0.2294, 0.2294, 0.2498]], "relaxed_in": "r²SCAN+rVV10", "starting_structure": "a calculated one from the Alexandria database"}, "ground_state": {"method": "r²SCAN+rVV10", "program": "dft", "energy_above_hull_meV_per_atom": 2, "magnetic_order": "antiferromagnetic"}, "notes_on_the_results": {"notes": ["It isn't an altermagnet, since a translation takes one spin's atoms to the other's, which makes the two spins' bands the same at every k-point. None of the orders that were searched is one."]}}